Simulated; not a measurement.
{"formula": "C6H12CuN2O8", "space_group": "Fdd2", "property": "effective masses", "method": {"name": "r²SCAN+rVV10 without spin–orbit coupling or phonons, as the bare bands' conductivity masses, averaged over each edge's carriers at 300 K", "program": "The DFT code and BoltzTraP2 26.3.1"}, "notes": ["A carrier's mass is the harmonic mean over directions.", "The distance to the next band is the least at one k-point, among the states within 0.1 eV of the edge.", "A density-of-states mass is that of one band with both spins which would hold as many carriers.", "The moments are held in their order, which a real crystal may have lost at 300 K. Another order, even of nearly the same energy, can halve or double a heavy mass.", "Values are capped at 50 mₑ. A heavier mass is only rough, and the interpolation's noise can make it far too light.", "Coordinates of k are in the reciprocal axes of the conventional cell.", "The remaining notes are on the crystal's structure and ground state.", "r²SCAN binds monovalent Cu in oxides too weakly against divalent Cu and the metal, by about 0.1 eV for each Cu atom in our test against measurement. So it makes Cu₂O unstable against CuO and Cu, though the real one is stable.", "Without a U, the gap in r²SCAN+rVV10 of a compound with moments on an open d shell can be several times too narrow.", "r²SCAN+rVV10 can choose the wrong magnetic order, or give one to a crystal that really has none."], "caution": "Some of these results are doubtful; see the notes after them.", "structure": {"cell": {"a": 13.39, "b": 16.293, "c": 9.045}, "sites": [["N", "16b", 0.0702, 0.1015, 0], ["H", "16b", -0.005, 0.0889, 0.0068], ["H", "16b", 0.0495, 0.2946, 0.9872], ["H", "16b", 0.0677, 0.2566, 0.4984], ["H", "16b", 0.0831, 0.1343, 0.9025], ["H", "16b", 0.0905, 0.1355, 0.0921], ["H", "16b", 0.1072, 0.0457, 1.0018], ["Cu", "8a", 0, 0, 0.4944], ["C", "16b", 0.0318, 0.1968, 0.4949], ["C", "16b", 0.0526, 0.1525, 0.6392], ["C", "16b", 0.0619, 0.1513, 0.3567], ["O", "16b", 0.037, 0.0758, 0.6506], ["O", "16b", 0.0365, 0.0773, 0.3383], ["O", "16b", 0.0826, 0.1946, 0.7462], ["O", "16b", 0.1112, 0.1894, 0.2592]], "relaxed_in": "r²SCAN+rVV10", "starting_structure": "a measured one from the Crystallography Open Database"}, "values": {"electron_mass_mₑ": "over 50", "electron_masses_by_direction_mₑ": {"along b": "over 50", "along a": "over 50", "along c": "over 50"}, "electron_density_of_states_mass_mₑ": 17, "effective_density_of_conduction_states_at_300_K_per_cm3": 1.7e+21, "conduction_bottom_at": "Γ", "distance_to_the_next_conduction_band_of_its_spin_eV": 0.0, "distance_to_the_conduction_bottom_of_the_other_spin_eV": 2.39, "hole_mass_mₑ": 7.4, "hole_masses_by_direction_mₑ": {"along b": 4.1, "along a": 9.0, "along c": 19}, "hole_density_of_states_mass_mₑ": 3.9, "effective_density_of_valence_states_at_300_K_per_cm3": 1.9e+20, "valence_top_at": "Γ", "distance_to_the_next_valence_band_of_its_spin_eV": 0.05, "distance_to_the_valence_top_of_the_other_spin_eV": 0.22}, "ground_state": {"method": "r²SCAN+rVV10", "program": "dft", "energy_above_hull_meV_per_atom": 82, "magnetic_order": "ferromagnetic", "kind_of_order_is_decided_in_this_method": false}, "notes_on_the_results": {"notes": ["Electrons, whose edge lies at Γ: 110 mₑ along b, 370 along a and 430 along c, with a harmonic mean of 210. Their density-of-states mass, that of one band with both spins which would hold as many carriers as all their valleys do, is 16.8 mₑ. At the edge's own wavevector, the next band of its spin lies 0.02 eV higher. Among the states within 0.1 eV of the edge, that vertical distance falls to zero. The other spin's edge lies about 2.39 eV higher.", "HSE06 puts the valence top at zone-boundary point k = (0.5, 0.5, 0.5), so the holes' masses may differ from these.", "The gap of these bands, 1.76 eV, is well under HSE06's, 4.46, but HSE06 can overstate the gaps of such compounds, so either may be the nearer.", "The remaining notes are on the crystal's structure and ground state.", "The magnetic order is undecided, since the lowest states are too close to rank with confidence."], "on_the_method": {"known_error": "We have no test on magnets or on bands as narrow as its electrons' and holes', whose masses depend strongly on the functional, and whose real carriers often hop as small polarons."}}, "run_times": {"this_property": ["r²SCAN+rVV10 single point with band energies, 5 runs (58 atoms, 128 k-points, spin-polarised): from 57 s (bands at 14 k-points) to 3.9 min (bands at 320 k-points) on 16 vCPUs (AMD EPYC), summing to 11 min.", "BoltzTraP2, band interpolation and Boltzmann transport (58 atoms, 6 bands, 114 irreducible k-points): 4 s on 4 vCPUs (AMD EPYC).", "Together these used 3.0 vCPU-hours."]}}